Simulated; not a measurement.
{"formula": "Mg4CdS5", "space_group": "I-4m2", "property": "phonon spectrum", "method": {"name": "harmonic phonons by finite displacements in r²SCAN", "program": "The DFT code for the forces and phonopy 4.13 for the dynamical matrices, with our own scripts for the force constants, their interpolation and the sums", "known_error": "In our tests of r²SCAN on insulators without moments, the highest optical frequency at Γ, without any longitudinal shift, was typically 1.3% from the measured one (91 crystals) and the entropy at 298 K 1.2% (62), with nine in ten within about 6 and 4%, but one soft polar mode was 30% too low. Those tests had phonopy's usual interpolation, and not this one, which hasn't been tested against measurement. It's least sure for the softest sound waves, which it can make too stiff or too soft, and so for the displacements, above all in layers, chains or molecules."}, "notes": ["The force constants are from frozen waves at 4 distinct wavevectors, on a superlattice that is at least 8 Å across.", "The LO–TO splitting is from Born charges and ε∞ found by perturbation theory with r²SCAN.", "The optical frequencies at Γ are without the shift of the longitudinal modes.", "On a superlattice under 10 Å across the displacements may be off by 5% or more, since it has few of the long waves on which they rest.", "The sums over the modes are given whether or not the crystal survives to each temperature, and leave out anharmonicity and thermal expansion.", "An instability between the calculated wavevectors could be missed, as could a weak one to a uniform strain.", "The Debye temperature is that of a Debye spectrum with the same mean frequency, and can lie far from the usual one, which rests on the sound waves.", "Wavevectors q are in the reciprocal axes of the conventional cell.", "The remaining notes are on the crystal's structure and ground state.", "The gap in r²SCAN is typically 20 to 30% too narrow, by our tests."], "values": {"has_imaginary_modes": false, "highest_frequency_cm-1": 422, "optical_frequencies_at_gamma_cm-1": [56, 56, 81, 81, 106, 106, 108, 127, 127, 140, 218, 251, 251, 261, 286, 330, 330, 331, 331, 334, 334, 338, 342, 342, 362, 393, 409], "highest_longitudinal_frequency_at_gamma_cm-1": 422, "frequencies_at_zone_boundary_cm-1": {"q = (0, 0, 1)": [33, 33, 43, 43, 53, 71, 79, 79, 109, 109, 126, 126, 164, 205, 251, 251, 272, 289, 330, 330, 331, 331, 334, 334, 342, 342, 362, 389, 409, 422], "q = (1/2, 0, 1/2)": [45, 61, 76, 82, 90, 95, 95, 106, 119, 140, 182, 218, 235, 247, 262, 263, 290, 293, 329, 330, 331, 331, 331, 332, 336, 340, 343, 346, 353, 356], "q = (1/2, 1/2, 0)": [61, 82, 84, 132, 138, 140, 147, 149, 150, 160, 231, 234, 271, 273, 280, 283, 290, 292, 317, 321, 327, 328, 328, 328, 330, 334, 334, 336, 338, 342]}, "dispersion_cm-1": {"(ζ, 0, 0)": {"ζ = 0": [0, 0, 0, 56, 57, 81, 81, 106, 106, 108, 127, 127, 140, 218, 251, 260, 261, 286, 330, 330, 331, 331, 334, 338, 338, 341, 362, 393, 409, 415], "ζ = 1/2*": [45, 62, 75, 83, 91, 95, 95, 108, 117, 140, 182, 218, 235, 247, 261, 265, 289, 293, 329, 330, 331, 331, 331, 332, 337, 340, 342, 347, 353, 356], "ζ = 1": [33, 33, 43, 43, 53, 71, 79, 79, 109, 109, 126, 126, 164, 205, 251, 251, 272, 289, 330, 330, 331, 331, 334, 334, 342, 342, 362, 389, 409, 422]}, "(ζ, ζ, 0)": {"ζ = 0": [0, 0, 0, 56, 57, 81, 81, 106, 106, 108, 127, 127, 140, 218, 251, 260, 261, 286, 330, 330, 331, 331, 334, 338, 338, 341, 362, 393, 409, 415], "ζ = 1/4*": [55, 63, 66, 88, 103, 110, 129, 147, 159, 168, 174, 180, 205, 238, 262, 268, 273, 274, 322, 322, 328, 330, 331, 336, 338, 340, 340, 354, 361, 390], "ζ = 1/2": [61, 82, 84, 132, 138, 140, 147, 149, 150, 160, 231, 234, 271, 273, 280, 283, 290, 292, 317, 321, 327, 328, 328, 328, 330, 334, 334, 336, 338, 342]}, "(0, 0, ζ)": {"ζ = 0": [0, 0, 0, 56, 56, 81, 81, 106, 106, 108, 127, 127, 140, 220, 251, 251, 261, 294, 330, 330, 331, 331, 334, 334, 341, 341, 362, 389, 409, 422], "ζ = 1/2*": [19, 19, 31, 52, 52, 80, 80, 92, 107, 107, 127, 127, 153, 213, 251, 251, 266, 292, 330, 330, 331, 331, 334, 334, 341, 341, 362, 389, 409, 422], "ζ = 1": [33, 33, 43, 43, 53, 71, 79, 79, 109, 109, 126, 126, 164, 205, 251, 251, 272, 289, 330, 330, 331, 331, 334, 334, 342, 342, 362, 389, 409, 422]}}, "density_of_states": {"bin_width_cm-1": 25, "percent_of_modes": [0, 2, 7, 6, 8, 7, 4, 3, 3, 3, 9, 6, 3, 30, 4, 2, 1]}, "mean_frequency_cm-1": 234, "mean_frequency_by_element_cm-1": {"Mg": 260, "Cd": 100, "S": 240}, "debye_temperature_of_the_mean_frequency_K": 449, "widest_gap_cm-1": 23, "branch_groups": [{"branches": 18, "range_cm-1": [0, 294], "kinetic_energy_percent": {"S": 55, "Mg": 28, "Cd": 17}}, {"branches": 12, "range_cm-1": [317, 422], "kinetic_energy_percent": {"Mg": 58, "S": 42}}], "zero_point_energy_meV_per_atom": 43.5, "vibrational_free_energy_meV_per_atom": {"50 K": 43, "100 K": 40, "200 K": 26, "298 K": 2, "600 K": -111, "1000 K": -320}, "vibrational_entropy_J_per_K_mol_atoms": {"50 K": 2.7, "100 K": 8.2, "200 K": 19.0, "298 K": 27.3, "600 K": 43.6, "1000 K": 56.1}, "isochoric_heat_capacity_J_per_K_mol_atoms": {"50 K": 4.9, "100 K": 11.5, "200 K": 19.3, "298 K": 22.1, "600 K": 24.2, "1000 K": 24.7}, "isochoric_specific_heat_at_298_K_J_per_g_K": 0.597, "mean_on_site_force_constant_N_per_m": {"Mg": 112, "Cd": 100, "S": 126}, "rms_displacement_along_one_axis_at_298_K_Å": {"Mg": 0.114, "Cd": 0.126, "S": 0.109}, "rms_displacement_along_one_axis_at_0_K_Å": {"Mg": 0.06, "Cd": 0.046, "S": 0.054}, "rms_displacement_by_axis_at_298_K_Å": {"Mg": {"c": 0.118, "perpendicular to c": 0.112}, "Cd": {"c": 0.128, "perpendicular to c": 0.125}, "S": {"c": 0.112, "perpendicular to c": 0.107}}}, "structure": {"cell": {"a": 4.037, "c": 28.479}, "sites": [["Mg", "4e", 0, 0, 0.2009], ["Mg", "4e", 0, 0, 0.3974], ["Cd", "2a", 0, 0, 0], ["S", "2c", 0, 0.5, 0.25], ["S", "4f", 0, 0.5, 0.054], ["S", "4f", 0, 0.5, 0.6518]], "relaxed_in": "r²SCAN", "starting_structure": "a calculated one, made by putting other elements into a structure from the Materials Project or the Crystallography Open Database and relaxing it with the learned potential PET-OMat"}, "ground_state": {"method": "r²SCAN", "program": "dft", "energy_above_hull_meV_per_atom": 27, "magnetic_order": "none"}, "notes_on_the_results": {"notes": ["For the interpolation, each force constant, apart from the dipoles' part, which is summed by Ewald's method, is shared among its pair's periodic images, with weights that fall as the seventh power of their distance, and the shares are then adjusted to meet Born and Huang's conditions of rotational invariance and zero stress. That leaves the modes at the superlattice's own wavevectors as they were calculated.", "The zone's boundary is listed only where a wave doubles the cell. The softest mode there has 64% of its kinetic energy on Cd and 27% on S, and moves the atoms mostly perpendicular to c. Cd moves furthest.", "The dispersion's lines are in the reciprocal axes of the conventional cell, and run from Γ up to the wave that doubles the primitive cell. A point with * is interpolated, which is least sure for the lowest branches, and can make a real mode imaginary, or an imaginary one real. At ζ = 0 the longitudinal modes have their shift for that direction. On a superlattice under 10 Å across, a low mode with * can be off by half or more, as one was in our test of HfVGe.", "The remaining notes are on the crystal's structure and ground state.", "Another structure of this formula, one from Alexandria in space group P3m1, lies 6 meV per atom below the crystal."]}, "run_times": {"this_property": ["r²SCAN single point (10 atoms, 200 k-points): 21 s on 4 vCPUs (AMD EPYC).", "r²SCAN single point, 47 runs: from 9 s (10 atoms, 200 k-points) to 29 s (20 atoms, 100 k-points) on 16 vCPUs (AMD EPYC), summing to 16 min.", "r²SCAN DFPT permittivity and Born charges with their ground state (10 atoms, 49 k-points, further k-points of its own for the field's response): 43 s on 4 vCPUs (AMD EPYC).", "phonopy, phonon spectrum and thermal properties from given force constants (10 atoms): 3 s on 4 vCPUs (Intel Xeon).", "phonopy, phonon spectrum and thermal properties from given force constants (10 atoms): 9 s on 1 vCPU (Intel Xeon).", "phonopy, phonon density of states from given force constants (10 atoms): 3 s on 1 vCPU (Intel Xeon).", "phonopy, phonon dispersion from given force constants (10 atoms): 1 s on 1 vCPU (Intel Xeon).", "Together these used 4.2 vCPU-hours."]}}